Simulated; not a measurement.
{"formula": "PdSb2S4", "space_group": "P2_1/c", "property": "relaxed structure and formation energy", "method": {"name": "r²SCAN+rVV10", "program": "dft", "known_error": "On layered crystals in our tests, it missed measured formation enthalpies by 0.08 eV per atom and volumes by 1.9% on average. Its competing phases and elements may have used any of our builds. Put on one zero, their energies agreed within 0.13 meV per atom in nine of ten, but about one magnetic run in fifty ended in another state."}, "notes": ["A learned potential took the relaxation's first steps, and DFT finished it. No distortion of lower symmetry was looked for, except any that an order of spins or orbitals brings, so the crystal may be unstable against one.", "The values with spin–orbit coupling rest on a further run, with no atom moved. All the others leave it out.", "The hull is built from a list of measured and predicted phases of these elements, in the same method. Most of those were relaxed by a learned potential and then loosely by DFT, which in a few left the potential's cell as it was.", "In our tests the cohesive energies of 22 transition metals missed by 0.4 eV per atom on average, and a compound carries its elements' errors in proportion.", "A label such as S1 counts that element's sites, in the structure's order.", "The formation energy is relative to fcc Pd (ferromagnetic in r²SCAN+rVV10, unlike the real metal; the moments lower that metal by about 10 meV per Pd atom), rhombohedral Sb and orthorhombic S₈.", "Without spin–orbit coupling, a narrow gap in r²SCAN+rVV10 of a compound of Sb, Te, Hg or Tl can be too wide as well as too narrow."], "values": {"formation_energy_eV_per_atom": -0.362, "energy_above_hull_meV_per_atom": 0, "cohesive_energy_eV_per_atom": 3.55, "band_gap_eV": 0.79, "gap_is_direct": false, "least_direct_gap_eV": 1.03, "density_g_per_cm3": 4.89, "volume_Å3_per_atom": 23.2, "magnetic_order": "none", "formation_energy_with_spin_orbit_eV_per_atom": -0.355, "band_gap_with_spin_orbit_eV": 0.79, "least_direct_gap_with_spin_orbit_eV": 1.02, "dimensions_of_bonding": 2, "is_polar": false, "nearest_neighbours_Å": {"Pd–S": 2.33, "Sb–S": 2.5}, "neighbours": {"Pd": "4 S (2 at 2.33 and 2 at 2.34 Å) [PdS₄ square]", "Sb": "6 S (4 at 2.50 to 2.79 and 2 at 3.32 to 3.36 Å) [1 more S at 4.03 Å]", "S1": "1 Pd at 2.34 Å and 2 Sb at 2.50 and 2.79 Å", "S2": "1 Pd at 2.33 Å and 3 Sb (1 at 2.50, 1 at 2.68 and 1 at 3.32 Å)"}, "shortest_distances_of_other_pairs_Å": {"Pd–Sb": 3.63, "Sb–Sb": 3.81}, "lowest_mixture_of_other_formulas": [{"formula": "Sb2S3", "space_group": "Pnma", "share_of_atoms": 0.714, "formation_energy_eV_per_atom": -0.319, "structure_is_from": "the Materials Project"}, {"formula": "PdS", "space_group": "P4_2/m", "share_of_atoms": 0.286, "formation_energy_eV_per_atom": -0.469, "structure_is_from": "the Materials Project"}], "energy_above_that_mixture_meV_per_atom": 0}, "structure": {"cell": {"a": 4.37, "b": 11.988, "c": 6.247, "beta": 97.14}, "sites": [["Pd", "2a", 0, 0, 0], ["Sb", "4e", 0.1462, 0.1499, 0.518], ["S", "4e", 0.1664, 0.6662, 0.6746], ["S", "4e", 0.2692, 0.5474, 0.2133]], "relaxed_in": "r²SCAN+rVV10", "before_relaxation": {"source": "a guess, made by putting other elements into another crystal's structure, and relaxing or resizing it with learned potentials", "space_group": "P-1", "cell": {"a": 4.644, "b": 6.247, "c": 11.966, "alpha": 90.01, "beta": 90.91, "gamma": 96.49}, "sites": [["Pd", "1a", 0, 0, 0], ["Pd", "1g", 0, 0.5, 0.5], ["Sb", "2i", 0.13, 0.0096, 0.3496], ["Sb", "2i", 0.1313, 0.509, 0.1518], ["S", "2i", 0.1597, 0.1804, 0.8364], ["S", "2i", 0.1614, 0.6799, 0.6655], ["S", "2i", 0.256, 0.2122, 0.5487], ["S", "2i", 0.2559, 0.7118, 0.9541]]}}, "notes_on_the_results": {"notes": ["The crystal's relaxation began in space group P-1 with 14 atoms in the primitive cell, and ended within 0.03 Å of the higher symmetry of space group P2_1/c.", "Through its 4 S, Pd shares edges with 2 Sb, and corners with 8 Sb. Through its 6 S, Sb shares edges with 1 Pd and 4 Sb, and corners with 4 Pd and 4 Sb (Sb–S–Sb 96 to 130°).", "The strongest bonds, judged by their lengths, form layers, and the shortest contact between those is Sb–S at 3.32 Å.", "No other structure of this formula was found to lie lower.", "No moments survive from a start with parallel spins.", "The band gap is indirect, from the zone-boundary point k = (0.5, 0, 0) to a point near k = (0.36, 0.17, 0.33). The least direct gap lies at a point near k = (0.35, 0.02, 0.29). Here k is in the reciprocal axes of the conventional cell."]}, "run_times": {"relaxation_and_ground_state": ["The learned potential PET-MAD, first guess at the structure, which DFT may not use (14 atoms): 10 s on 4 vCPUs (Intel Xeon).", "r²SCAN+rVV10 single point, 2 runs (14 atoms): 6 s (30 k-points, spin-polarised) and 17 s (144 k-points) on 16 vCPUs (AMD EPYC).", "r²SCAN+rVV10 single point (14 atoms, 40 k-points): 17 s on 4 vCPUs (AMD EPYC).", "r²SCAN+rVV10 relaxation, 3 runs (14 atoms): from 14 s (120 k-points, 2 steps) to 19 s (64 k-points, 7 steps) on 16 vCPUs (AMD EPYC), summing to 48 s.", "r²SCAN+rVV10 single point with band energies, 3 runs (14 atoms, 72 k-points): from 8 s (bands at 30 k-points) to 29 s (bands at 215 k-points) on 16 vCPUs (AMD EPYC), summing to 48 s.", "r²SCAN+rVV10+SOC single point with band energies (14 atoms, 40 k-points, bands at 15 k-points): 14 s on 16 vCPUs (AMD EPYC).", "Together these used 37 vCPU-minutes."]}}